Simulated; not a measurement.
{"formula": "LaGdO2", "space_group": "R-3m", "property": "Mössbauer parameters", "of": {"nucleus": "155Gd"}, "method": {"name": "r²SCAN", "program": "dft", "known_error": "In our tests its isomer shifts missed 17 measured ones by 0.02 mm/s on average, of a range of 0.7."}, "notes": ["The parameters are for atoms at rest. Velocities are for the γ ray of 86.5 keV. The coupling is eQVzz, for the ground level's tabulated quadrupole moment Q of +1270 mb (Stone, IAEA, INDC(NDS)-0833, 2021).", "The isomer shift is against a source in SmPd₃, from the density at the nucleus by a straight line that is fitted to the measured shifts of 17 sites. Thirteen of those sites are in closely related silicides, and none is in an oxide. In our tests on three metals, Vzz was 0.4 to 1.6 times the measured one.", "Spin–orbit coupling is left out, which can move the gradients at and beside Gd. In our tests it moved some heavy elements' by next to nothing, and Bi's in Bi₂Se₃ by over half.", "The gradients are those of the magnetic state, whose order, uneven filling of the orbitals or slight distortion can give a site a gradient or an asymmetry that the structure's symmetry forbids.", "The remaining notes are on the crystal's structure and ground state.", "Without a U, r²SCAN can turn an insulating oxide or halide with moments into a metal.", "r²SCAN can choose the wrong magnetic order in a metal."], "structure": {"cell": {"a": 3.508, "c": 17.949}, "sites": [["La", "3a", 0, 0, 0], ["Gd", "3b", 0, 0, 0.5], ["O", "6c", 0, 0, 0.2347]], "relaxed_in": "r²SCAN", "starting_structure": "a calculated one from the Alexandria database"}, "values": {"sites": {"Gd": {"isomer_shift_mm_per_s": 0.6, "quadrupole_coupling_mm_per_s": 3.89, "Vzz_1e21_V_per_m2": 8.84, "asymmetry": 0.02, "Vzz_axis": "along c"}}}, "ground_state": {"method": "r²SCAN", "program": "dft", "energy_above_hull_meV_per_atom": 32, "magnetic_order": "antiferromagnetic"}, "notes_on_the_results": {"notes": ["No hyperfine field is given, since in our tests at Eu and Gd its contact part was 3 to 8 times the whole measured field."]}, "run_times": {"this_property": ["r²SCAN single point with electric field gradients, 2 runs (8 atoms, spin-polarised): 59 s (1,458 k-points) and 2.1 min (3,024 k-points) on 16 vCPUs (AMD EPYC)."]}}